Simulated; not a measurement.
{"formula": "V2Au", "space_group": "C2/m", "property": "plasma frequency and Fermi velocity", "method": {"name": "r²SCAN", "program": "The DFT code and BoltzTraP2 26.3.1", "known_error": "In our tests on 28 metals, its plasma frequencies missed the measured ones by 13% in the median and were mostly too high, most of all in the magnets Fe and FeSn, at 1.7 and 2.6 times the measured."}, "notes": ["BoltzTraP2 interpolated the bands from 12988 irreducible k-points. The sums over the Fermi surface are at 300 K, without spin–orbit coupling, averaged over magnetic domains. The plasma frequency is Drude's, unscreened. All electrons are taken to have one mean free path λ, which isn't calculated. Correlations that make electrons heavier are left out.", "These are the figures of the magnetic order that is given, and can change much with that order.", "The remaining notes are on the crystal's structure and ground state.", "r²SCAN can give a metal moments that are too large, or that the real one lacks, and can choose the wrong order."], "caution": "The crystal's structure or ground state is in some doubt; see the notes after the results.", "values": {"plasma_frequency_eV": 2.28, "rms_fermi_velocity_1e5_m_per_s": 1.91, "resistivity_times_mean_free_path_1e-16_ohm_m2": 19.4, "lowest_plasma_frequency_eV": 2.09, "highest_plasma_frequency_eV": 2.45, "resistivity_times_mean_free_path_along_best_axis_1e-16_ohm_m2": 16.9, "resistivity_times_mean_free_path_along_worst_axis_1e-16_ohm_m2": 23.1}, "structure": {"cell": {"a": 9.336, "b": 3.226, "c": 6.228, "beta": 108.3}, "sites": [["V", "4i", 0.0116, 0, 0.225], ["V", "4i", 0.3384, 0, 0.9353], ["Au", "4i", 0.3378, 0, 0.3985]], "relaxed_in": "r²SCAN", "starting_structure": "a calculated one from the Alexandria database"}, "ground_state": {"method": "r²SCAN", "program": "dft", "energy_above_hull_meV_per_atom": 71, "magnetic_order": "antiferromagnetic"}, "notes_on_the_results": {"notes": ["The plasma frequency is 2.45 eV along b, 2.30 at 6° from a and 2.09 at 6° from the normal to the ab plane, with a root mean square of 2.28.", "The resistivity times λ is 16.9 × 10⁻¹⁶ Ω m² along b, 19.2 at 7° from a and 23.1 at 7° from the normal to the ab plane, with a harmonic mean of 19.4.", "The remaining notes are on the crystal's structure and ground state.", "In its magnetic order, a distortion strains the crystal by up to 0.4%, which is averaged out in the structure that is given."]}, "run_times": {"this_property": ["r²SCAN single point with band energies, 37 runs (12 atoms, 576 k-points, spin-polarised): from 49 s (bands at 320 k-points) to 98 s (bands at 577 k-points) on 16 vCPUs (AMD EPYC), summing to 45 min.", "BoltzTraP2, band interpolation and Boltzmann transport, 3 runs (12 atoms, 16 bands): from 6 s (246 irreducible k-points) to 15 s (1,730 irreducible k-points) on 4 vCPUs (AMD EPYC), summing to 29 s.", "BoltzTraP2, band interpolation and Boltzmann transport, 2 runs (12 atoms, 16 bands): 44 s (4,694 irreducible k-points) and 8.4 min (12,988 irreducible k-points) on 32 vCPUs.", "Together these used 17 vCPU-hours."]}}